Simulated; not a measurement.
{"formula": "BaAu2GeSeS3", "space_group": "P1", "property": "Mössbauer parameters", "of": {"nucleus": "197Au"}, "method": {"name": "r²SCAN+rVV10", "program": "dft", "known_error": "Those of linear gold(I) were 11 to 38% too small, and those of square-planar gold(III) up to 1.9 mm/s off, most of all where the measured one is near zero."}, "notes": ["Spin–orbit coupling is left out, which can move the gradients at and beside Au. In our tests it moved some heavy elements' by next to nothing, and Bi's in Bi₂Se₃ by over half."], "caution": "The crystal's structure or ground state is in some doubt; see the notes after the results.", "values": {"sites": {"Au1": {"isomer_shift_mm_per_s": null, "quadrupole_splitting_mm_per_s": -4.69, "Vzz_1e21_V_per_m2": -44.2, "asymmetry": 0.04, "Vzz_axis": "towards a neighbouring S"}, "Au2": {"isomer_shift_mm_per_s": null, "quadrupole_splitting_mm_per_s": -4.65, "Vzz_1e21_V_per_m2": -43.8, "asymmetry": 0.06, "Vzz_axis": "along its bonds to S and Se"}}}, "structure": {"cell": {"a": 6.446, "b": 6.433, "c": 6.47, "alpha": 77.91, "beta": 59.81, "gamma": 61.16}, "sites": [["Ba", "1a", 0, 0, 0], ["Au", "1a", 0.4932, 0.3255, 0.6812], ["Au", "1a", 0.5015, 0.6955, 0.3339], ["Ge", "1a", 0.9923, 0.502, 0.512], ["Se", "1a", 0.3791, 0.4968, 0.1607], ["S", "1a", 0.0283, 0.5038, 0.8389], ["S", "1a", 0.6373, 0.8373, 0.5223], ["S", "1a", 0.9596, 0.1734, 0.5017]], "relaxed_in": "r²SCAN+rVV10", "starting_structure": "a calculated one from the Open Quantum Materials Database"}, "ground_state": {"method": "r²SCAN+rVV10", "program": "dft", "energy_above_hull_meV_per_atom": 32, "magnetic_order": "none"}, "notes_on_the_results": {"notes": ["The parameters are for atoms at rest. Velocities are for the γ ray of 77.3 keV. The splitting has the sign of eQVzz, for the ground level's tabulated quadrupole moment Q of +547 mb (Stone, IAEA, INDC(NDS)-0833, 2021). A site's number counts its element's sites in the structure's order.", "At Au1 the isomer shift comes out as +1.57 mm/s.", "At Au2 the isomer shift comes out as +1.76 mm/s.", "By Löwdin's projections in the DFT code, Au1's d orbitals hold 9.69 electrons, and dxy + dx²−y² − (dxz + dyz)/2 − dz² is +0.21, with z along the axis of Vzz; Au2's d orbitals hold 9.70 electrons, and dxy + dx²−y² − (dxz + dyz)/2 − dz² is +0.20, with z along the axis of Vzz. These counts move charge from anions to cations, so they compare only between sites with like neighbours, and to about 0.03 electron. A positive imbalance makes Vzz more positive, but uneven p orbitals, which aren't counted, often outweigh it.", "The isomer shift is against a source in Pt, from the density at the nucleus by a straight line that is fitted to the measured shifts of 12 sites. It misses those by nearly a fifth of their range, so the shift isn't given as a value.", "The remaining notes are on the crystal's structure and ground state.", "At its size, the gap in r²SCAN+rVV10 is typically 20 to 40% too narrow, by our tests, and can be under half the real one."]}, "run_times": {"this_property": ["r²SCAN+rVV10 single point with electric field gradients (8 atoms, 6×6×6 k-mesh): 71 s on 4 vCPUs (Intel Xeon).", "r²SCAN+rVV10 single point (8 atoms, 6×6×6 k-mesh): 19 s on 16 vCPUs (AMD EPYC).", "Together these used 9.8 vCPU-minutes."]}}